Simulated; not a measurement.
{"formula": "SrRh2Al8", "space_group": "Pbam", "property": "electric field gradients and quadrupole couplings", "method": {"name": "r²SCAN", "program": "dft", "known_error": "In our tests on 74 crystals, 83 quadrupole couplings of various elements lay typically 10% from the measured ones, and within 25% four times in five, though small ones can be far off."}, "notes": ["The gradients are for atoms at rest. Vzz is the tensor's principal value of largest size. A coupling is the size of eQVzz/h, for the isotope's tabulated quadrupole moment Q (Stone, IAEA, INDC(NDS)-0833, 2021). A site's number counts its element's sites in the structure's order."], "caution": "Some of these results are doubtful; see the notes after them.", "structure": {"cell": {"a": 12.679, "b": 14.768, "c": 4.132}, "sites": [["Sr", "4g", 0.1591, 0.1813, 0], ["Rh", "4g", 0.0347, 0.5957, 0], ["Rh", "4g", 0.1525, 0.9035, 0], ["Al", "2a", 0, 0, 0], ["Al", "2d", 0, 0.5, 0.5], ["Al", "4g", 0.0961, 0.7478, 0], ["Al", "4g", 0.1597, 0.4568, 0], ["Al", "4h", 0.0271, 0.8679, 0.5], ["Al", "4h", 0.047, 0.3187, 0.5], ["Al", "4h", 0.1603, 0.6204, 0.5], ["Al", "4h", 0.1694, 0.009, 0.5], ["Al", "4h", 0.2382, 0.8269, 0.5]], "relaxed_in": "r²SCAN", "starting_structure": "a guess, made by putting other elements into another crystal's structure, and relaxing or resizing it with learned potentials"}, "values": {"sites": {"Sr": {"Vzz_1e21_V_per_m2": -4.07, "asymmetry": 0.4, "isotope": "87Sr", "quadrupole_coupling_size_MHz": 30.0, "highest_NQR_line_MHz": 4.94}, "Rh1": {"Vzz_1e21_V_per_m2": -1.14, "asymmetry": 0.83}, "Rh2": {"Vzz_1e21_V_per_m2": -5.02, "asymmetry": 0.21}, "Al1": {"Vzz_1e21_V_per_m2": -4.98, "asymmetry": 0.13, "Vzz_axis": "towards a neighbouring Rh", "isotope": "27Al", "quadrupole_coupling_size_MHz": 17.6, "highest_NQR_line_MHz": 5.28}, "Al2": {"Vzz_1e21_V_per_m2": 4.38, "asymmetry": 0.53, "Vzz_axis": "at 88° to its shortest bond (to Rh)", "isotope": "27Al", "quadrupole_coupling_size_MHz": 15.5, "highest_NQR_line_MHz": 4.44}, "Al3": {"Vzz_1e21_V_per_m2": -5.0, "asymmetry": 0.07, "Vzz_axis": "towards a neighbouring Rh", "isotope": "27Al", "quadrupole_coupling_size_MHz": 17.7, "highest_NQR_line_MHz": 5.31}, "Al4": {"Vzz_1e21_V_per_m2": -4.53, "asymmetry": 0.44, "Vzz_axis": "towards a neighbouring Rh", "isotope": "27Al", "quadrupole_coupling_size_MHz": 16.1, "highest_NQR_line_MHz": 4.65}, "Al5": {"Vzz_1e21_V_per_m2": 1.03, "asymmetry": 0.3, "Vzz_axis": "at 84° to its shortest bond (to Rh)", "isotope": "27Al", "quadrupole_coupling_size_MHz": 3.65, "highest_NQR_line_MHz": 1.08}, "Al6": {"Vzz_1e21_V_per_m2": 1.02, "asymmetry": 0.9, "Vzz_axis": "at 83° to its shortest bond (to Rh)", "isotope": "27Al", "quadrupole_coupling_size_MHz": 3.61, "highest_NQR_line_MHz": 0.97}, "Al7": {"Vzz_1e21_V_per_m2": 1.35, "asymmetry": 0.73, "Vzz_axis": "along b", "isotope": "27Al", "quadrupole_coupling_size_MHz": 4.79, "highest_NQR_line_MHz": 1.32}, "Al8": {"Vzz_1e21_V_per_m2": 2.21, "asymmetry": 0.24, "Vzz_axis": "at 80° to its shortest bond (to Rh)", "isotope": "27Al", "quadrupole_coupling_size_MHz": 7.83, "highest_NQR_line_MHz": 2.32}, "Al9": {"Vzz_1e21_V_per_m2": 2.69, "asymmetry": 0.27, "Vzz_axis": "at 81° to its shortest bond (to Rh)", "isotope": "27Al", "quadrupole_coupling_size_MHz": 9.52, "highest_NQR_line_MHz": 2.82}}}, "ground_state": {"method": "r²SCAN", "program": "dft", "energy_above_hull_meV_per_atom": 0, "magnetic_order": "none"}, "notes_on_the_results": {"notes": ["By Löwdin's projections, Al1's p orbital along the axis of Vzz holds 0.81 electrons, and the two across it 0.63 each on average; Al3's p orbital along the axis of Vzz holds 0.81 electrons, and the two across it 0.64 each on average; Al4's p orbital along the axis of Vzz holds 0.80 electrons, and the two across it 0.58 each on average. These counts move charge from anions to cations, so they compare only between sites with like neighbours, and to about 0.03 electron. In our tests such counts followed large changes of a gradient, but not always those of about 10%.", "At Sr, Rh1 and Rh2, a coarser mesh of k-points may change the gradient by up to a quarter, or by 0.04 × 10²¹ V/m² where it is small.", "Where the asymmetry is near 1, Vzz's sign and axis say little."]}, "run_times": {"this_property": ["r²SCAN single point with electric field gradients, 2 runs (44 atoms): 19 s (84 k-points) and 28 s (132 k-points) on 16 vCPUs (AMD EPYC).", "r²SCAN single point (44 atoms, 120 k-points): 59 s on 16 vCPUs (AMD EPYC).", "Together these used 28 vCPU-minutes."]}}